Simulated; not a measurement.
{"formula": "LuH2", "space_group": "Fm-3m", "property": "relaxed structure and ground state", "method": {"name": "PBE+D3", "program": "dft", "in_general": "The crystal is relaxed with density functional theory in a plane-wave PAW code, using PBE+D3, with spin. That is PBE, a GGA functional, with the D3(BJ) correction for dispersion forces. DFT starts from a learned potential's guess (PET-MAD or PET-OMat) where that lies near the starting structure, and from the starting structure too where the guess goes far. A few collinear magnetic orders are tried wherever a moment survives, and the relaxation keeps the starting symmetry unless such an order lowers it. All this is at 0 K, for perfectly ordered crystals, without zero-point energy, spin–orbit coupling or a Hubbard U."}, "values": {"volume_Å3_per_atom": 10.19, "density_g_per_cm3": 9.61, "formation_energy_eV_per_atom": -0.729, "band_gap_eV": 0.0, "magnetic_order": "none"}, "structure": {"cell": {"a": 4.964}, "sites": [["Lu", "4a", 0, 0, 0], ["H", "8c", 0.25, 0.25, 0.25]], "relaxed_in": "PBE+D3", "starting_structure": "a measured one from the Crystallography Open Database", "before_relaxation": {"space_group": "Fm-3m", "cell": {"a": 5.033}, "sites": [["Lu", "4a", 0, 0, 0], ["H", "8c", 0.25, 0.25, 0.25]]}}, "measured": ["Measured at an unlisted temperature: a = 5.033 Å (Wyckoff, Crystal Structures, volume 1, 1963; COD 9009021). The relaxed volume is 4.1% smaller."], "notes_on_the_results": {"notes": ["Relaxed LuH₂: space group Fm-3m, 3 atoms in the primitive cell, 10.19 Å³ per atom, 9.61 g/cm³", "Neighbours: Lu has 8 H at 2.15 Å and 12 Lu at 3.51 Å [LuH₈ cube]. H has 4 Lu at 2.15 Å.", "Formation energy: −0.729 eV per atom, from hcp Lu (space group P6_3/mmc) and H₂ molecules.", "Magnetism: no moments. No lower state came from starting with parallel spins.", "Band gap (PBE+D3): none, so it is a metal. The density of states at the Fermi level, averaged over about 0.1 eV, is 0.19 per eV per atom."]}, "run_times": {"this_calculation": ["PBE+D3 single point, 4 runs (3 atoms): from 3 s (10×10×10 k-mesh, light settings) to 4 s (10×10×10 k-mesh, spin-polarised, light settings) on 4 vCPUs (Intel Xeon), summing to 14 s.", "PBE+D3 relaxation, 2 runs (3 atoms): 5 s (11×11×11 k-mesh, 5 steps) and 5 s (19×19×19 k-mesh, 2 steps) on 4 vCPUs (Intel Xeon).", "PBE+D3 single point with band energies (3 atoms, 11×11×11 k-mesh, bands at 232 k-points): 4 s on 4 vCPUs (Intel Xeon).", "s-dftd3, D3 dispersion energies at several volumes (3 atoms): 1 s on 4 vCPUs (AMD EPYC).", "Together these used 1.9 vCPU-minutes."]}}